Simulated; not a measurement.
{"formula": "Pd3Pt4In", "space_group": "C2/m", "property": "Bader charges", "method": {"name": "r²SCAN, with Bader's analysis of the density", "program": "our DFT code", "known_error": "In our tests on over 100 crystals, our DFT code's and VASP's mean charges of an element differed by 0.01 e in the median, and by about 0.3 e at most, in perchlorates, where our DFT code's match a calculation with all the electrons."}, "notes": ["Sites are numbered by element in the order of the structure's list, and are given only where an element's atoms differ by 0.05 e or more.", "A Bader charge is not an oxidation state: in a salt it's usually smaller, and in an alloy it also counts how the atoms share the space.", "Our own script averages the atoms' charges, and gives any maximum of the density on a bond between two like atoms of a non-metal or metalloid to those atoms.", "Electrons between the atoms, as in an electride, count as an atom's unless the density has a maximum there.", "The values leave out spin–orbit coupling."], "caution": "The crystal's structure or ground state is in some doubt; see the notes after the results.", "structure": {"cell": {"a": 8.967, "b": 3.937, "c": 7.858, "beta": 115.9}, "sites": [["Pd", "2a", 0, 0, 0], ["Pd", "4i", 0.499, 0, 0.7503], ["Pt", "4i", 0.248, 0, 0.3698], ["Pt", "4i", 0.2519, 0, 0.8785], ["In", "2c", 0, 0, 0.5]], "relaxed_in": "r²SCAN", "starting_structure": "a calculated one from the Alexandria database"}, "values": {"mean_charges_e": {"Pd": 0.04, "Pt": -0.3, "In": 1.07}, "charges_of_unlike_sites_e": {"Pd1": 0.12, "Pd2": 0.01, "Pt1": -0.37, "Pt2": -0.23}, "mean_basin_volumes_Å3": {"Pd": 14.5, "Pt": 17.1, "In": 13.0}}, "ground_state": {"method": "r²SCAN", "program": "our DFT code", "energy_above_hull_meV_per_atom": 26, "magnetic_order": "none"}, "notes_on_the_results": {"notes": ["The remaining notes are on the crystal's structure and ground state.", "Another structure of this formula, one from Alexandria in space group I4/mmm, lies 8 meV per atom below the crystal."]}, "run_times": {"this_property": ["Our DFT code, r²SCAN single point with Bader charges (8 atoms, 800 k-points): 24 s on 16 vCPUs (Intel Xeon)."]}}